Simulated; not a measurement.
{"formula": "K3Ce3MnS8", "space_group": "R-3m", "property": "magnetic ground state among collinear orders", "method": {"name": "r²SCAN+rVV10", "program": "dft", "known_error": "On compounds of Ce, Yb and the actinides in our tests, it told rightly whether a magnet has a net moment or is an antiferromagnet in 29 of 41, and gave moments to 30 of 43 that have no magnetic order. Its competing phases and elements may have used any of our builds. Put on one zero, their energies agreed within 0.13 meV per atom in nine of ten, but about one magnetic run in fifty ended in another state."}, "notes": ["The moments are spins alone, and a site's is that within a sphere whose radius is about 0.4 of its atom's shortest bond.", "The polarisation is averaged over about 0.1 eV.", "r²SCAN leaves the 4f electron of trivalent Ce at the Fermi level, which can make an insulator a metal. A partly filled 4f shell has several states in r²SCAN, and a calculation can end in one that is up to 0.1 eV per atom above the lowest.", "Without a U, r²SCAN+rVV10 can turn an insulating sulfide or selenide with moments into a metal, as r²SCAN did GaV₄S₈ in our tests, though most such metals had no gap in HSE06 either.", "r²SCAN+rVV10 can give a metal moments that are too large, or that the real one lacks, and can choose the wrong order.", "The moment on Ce is the spin alone, without the orbital moment, which opposes the spin and is usually larger."], "caution": "Some of these results are doubtful; see the notes after them.", "values": {"magnetic_order": "ferromagnetic", "kind_of_order_is_decided_in_this_method": false, "net_moment_μB_per_formula_unit": 6.0, "magnetisation_T": 0.17, "site_moments_μB": {"Ce": 0.44, "Mn": 4.4}, "spin_polarisation_at_fermi_level_percent": 100, "whole_band_gap_of_the_insulating_spin_eV": 2.01, "list_of_orders": [{"order": "spins opposed in none of the Ce–Ce pairs at 4.02 Å, all at 7.70 Å and all of the Ce–Mn pairs at 4.02 Å (0.3 μB on Ce)", "energy_meV_per_magnetic_atom": -52}, {"order": "parallel spins (0.3 μB on Ce)", "energy_meV_per_magnetic_atom": -52}, {"order": "parallel spins with other moments on Ce", "energy_meV_per_magnetic_atom": -49}, {"order": "parallel spins", "energy_meV_per_magnetic_atom": 0}]}, "structure": {"cell": {"a": 8.059, "c": 21.978}, "sites": [["K", "9d", 0.5, 0, 0.5], ["Ce", "9e", 0.5, 0, 0], ["Mn", "3a", 0, 0, 0], ["S", "6c", 0, 0, 0.2634], ["S", "18h", 0.1621, 0.8379, 0.0646]], "relaxed_in": "r²SCAN+rVV10", "starting_structure": "a calculated one from the Alexandria database"}, "ground_state": {"method": "r²SCAN+rVV10", "program": "dft", "energy_above_hull_meV_per_atom": 69}, "notes_on_the_results": {"notes": ["By their coarse meshes of k-points, the list's energies can be several meV off.", "The magnetic order is undecided, since the runs disagree on how the lowest states rank. One of them has a net moment of 5.1 μB per formula unit, and the values are for another.", "This is the lowest state found from ten collinear starts. The list's distances and energies, per Mn, are from rougher runs with fewer k-points, on the structure relaxed from parallel spins. With the full k-points, and relaxed only where that promised a gain, the best other state lies 25 meV per Mn higher. The list leaves out further states, from +0.2 up.", "The ground state's Fermi level lies less than 0.1 eV below a gap of about 0.4 eV, with 2 holes between them for every 15 atoms. It is a half-metal, with its gap in the minority spin."]}}